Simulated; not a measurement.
{"formula": "YNiRh2Si2", "space_group": "Imma", "property": "optical response and colour of a metal", "method": {"name": "r²SCAN", "program": "dft", "known_error": "In our tests on 21 metals, its reflectance near 633 nm missed the measured one by 4 percentage points in the median, but by 19 to 28 in copper, TiN and AuAl₂, and in an earlier test by 38 in VN."}, "notes": ["The spectrum is that of independent particles, without local fields or spin–orbit coupling. The free electrons' damping isn't calculated, but taken as 0.1 eV. The transitions between bands are smeared by 0.1 eV, and their lifetimes, which would smooth peaks and dips, are left out.", "A reflectance is a flat surface's at normal incidence, and the colour is that of its mirror reflection in daylight. They and ε are means over polarisations. The film is free-standing and has that mean ε, and the sunlight is AM1.5G. The sphere is far smaller than the wavelength, and a value for a range is a mean over photon energy.", "The lowest plasmon is taken as the first energy at which ε₁ rises through zero with an ε₂ under 2, or under 5 if that zero is sharp. The strongest peak of energy loss can lie far higher. Over 8 eV ε₁ often grazes zero, so the plasmon can be many eV wide, and another zero could have counted. Its energy hasn't been tested against measurement."], "values": {"unscreened_plasma_energy_of_free_electrons_eV": 3.0, "least_unscreened_plasma_energy_over_polarisations_eV": 2.81, "polarisation_of_plasmon_and_onset": "along a", "lowest_plasmon_eV": 18.81, "interband_onset_eV": null, "reflectance_percent": {"450 nm": 44, "550 nm": 48, "633 nm": 54, "650 nm": 55}, "permittivity_at_633_nm": {"ε1": -0.69, "ε2": 20}, "interband_ε2": {"0.5 eV": 38, "0.75 eV": 32, "1 eV": 26, "1.25 eV": 25, "1.5 eV": 24, "2 eV": 19, "3 eV": 11, "5 eV": 8.7}, "plasmonic_quality_−ε1/ε2_at_633_nm": 0.03, "colour_CIELAB": {"L*": 75, "a*": 2, "b*": 6, "C*": 6}, "sunlight_absorbed_by_an_opaque_piece_percent": 49, "daylight_through_a_10_nm_film_percent": 27, "width_of_hyperbolic_range_eV": 0.0, "absorption_of_a_small_sphere_in_water_um2_per_um3": {"400 to 700 nm": 16, "700 to 1350 nm": 5.1}, "mean_interband_ε2_from_800_to_2500_nm": 28}, "structure": {"cell": {"a": 7.13, "b": 9.067, "c": 5.562}, "sites": [["Y", "4e", 0, 0.25, 0.7142], ["Ni", "4c", 0.25, 0.25, 0.25], ["Rh", "8f", 0.2827, 0, 0], ["Si", "8h", 0, 0.0879, 0.1979]], "relaxed_in": "r²SCAN", "starting_structure": "a calculated one, made by putting other elements into a structure from the Materials Project or the Crystallography Open Database and relaxing it with the learned potential PET-OMat"}, "ground_state": {"method": "r²SCAN", "program": "dft", "energy_above_hull_meV_per_atom": 11, "magnetic_order": "none"}, "notes_on_the_results": {"notes": ["The free electrons' plasma energy is 3.00 eV (3.2 along a, 2.8 along b and 3.0 along c). The plasmon is given for light polarised along a, where the crystal conducts best. That polarisation's ε₁ first rises through zero at 0.53 eV, but with an ε₂ of 45 that is too damped to count as a plasmon. The lowest zero that is sharp, or has little loss, is the plasmon at 18.81 eV.", "For light polarised along a, the ε₂ of the transitions between bands is already over 1 at 0.3 eV, the lowest energy that is looked at, so no onset is given. A clear window, in which it stays under 1 just above the plasmon, is looked for only where the plasmon lies under 5 eV.", "At 633 nm, by axis, ε is −5.0 + 29i along a, −3.6 + 16i along b and 6.6 + 16i along c. Depending on the polarisation, it reflects 63% along a, 55% along b and 45% along c, a contrast of 17 points by the unrounded values.", "The absorption of a small sphere of it in water has no strong, clear peak between 0.5 and 5 eV, but rises to 46 μm² per μm³ by 5 eV. The sphere's plasmon needs ε₁ near −3.5 and a small ε₂.", "From 1.67 eV to 4.12 eV, ε₁ is negative for one polarisation and positive for another, and that is the widest of several such stretches. But to count as hyperbolic it has to be larger in size than ε₂ in both, and no such range is 0.05 eV wide. Within that stretch it comes nearest at 2.80 eV, where ε is −4.9 + 16i along a, 3.0 + 9.4i along b and 4.1 + 9.4i along c."]}, "run_times": {"this_property": ["r²SCAN single point with independent-particle optics (12 atoms, 360 k-points, 168 bands, k·p interpolation between the k-points): 3.9 min on 4 vCPUs (AMD EPYC)."]}}